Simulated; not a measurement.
{"material": "Pt(001) on TiN(001) (rock salt structure)", "family": "metal films on ceramics with which they would react", "design": {"metal": "Pt(001)", "substrate": "TiN(001)"}, "interface": "Pt(001) on TiN(001) (rock salt structure)", "metal_structure": "fcc", "model": "A clean film on a clean face, at 0 K. It is strained to a common cell with at least six of its atoms to a layer, and never to a smaller one or a multiple of that, even where the two lattices match, so it usually meets the face at many different sites. The work of adhesion is the work to part them, or twice the metal's surface energy if that is less. The contact angle follows from it by the Young–Dupré equation.", "method": "r²SCAN+rVV10 with PAW at 450 eV, in the DFT code. The learned potential PET-MAD searched for the face's reconstruction and the film's placing, and DFT relaxed the lowest that it found, with the ceramic's lower half held and the film's outer layers rigid. There is no dipole correction. Each material's crystal and surface energy, and an insulator's band edges, were calculated once beforehand, and aren't among this design's timed runs.", "check_against_measurements": {"summary": "This method failed its check. On 45 pairs that would react, changes in the work of adhesion were 1.3 J/m² from those of liquid drops, mostly read at second hand, where 0.45 was allowed and predicting none gives 0.94. Under half of the large changes had the right sign. The drops' works were divided by 0.78, for temperature. A real drop lies on the products of its reaction, while this film lies on the unreacted crystal. The angle was not scored, and the height and any barrier are unchecked.", "properties": {}}, "work_of_adhesion_J_per_m2": 3.11, "work_to_part_J_per_m2": 3.11, "work_to_part_before_sides_relax_J_per_m2": 4.72, "work_to_part_by_PET_MAD_J_per_m2": 2.02, "given_back_as_sides_relax_J_per_m2": {"film": 0.28, "ceramic": 1.33}, "contact_angle_degrees": 76, "metal_surface_energy_J_per_m2": 2.5, "ceramic_surface_energy_mean_of_both_faces_J_per_m2": 1.86, "first_layer_above_highest_ceramic_atom_angstrom": 1.98, "first_layer_to_nearest_ceramic_atom": {"Pt–Ti": {"least_angstrom": 2.45, "mean_angstrom": 2.54, "film_atoms": 9, "film_atoms_near_the_least": 9, "near_means_within_angstrom": 0.35}, "Pt–N": {"least_angstrom": 2.29, "mean_angstrom": 2.75, "film_atoms": 9, "film_atoms_near_the_least": 4, "near_means_within_angstrom": 0.35}}, "in_the_top_angstrom_of_a_cell_of_the_bare_face": "1 N and 1 Ti", "area_angstrom2": 71.4, "film_principal_strains": [0.0147, 0.0147], "angle_as_laid_between_film_shortest_in_plane_bond_and_face_shortest_repeat_degrees": 45.0, "k_mesh": [3, 3, 1], "structure_relaxed_by_PET_MAD": {"cell_angstrom": [[5.975, 5.975, 0.0], [-5.975, 5.975, 0.0], [0.0, 0.0, 25.707]], "elements": ["Ti", "Ti", "Ti", "Ti", "Ti", "Ti", "Ti", "Ti", "N", "N", "N", "N", "N", "N", "N", "N", "Ti", "Ti", "Ti", "Ti", "Ti", "Ti", "Ti", "Ti", "N", "N", "N", "N", "N", "N", "N", "N", "Ti", "Ti", "Ti", "Ti", "Ti", "Ti", "Ti", "Ti", "N", "N", "N", "N", "N", "N", "N", "N", "Ti", "Ti", "Ti", "Ti", "Ti", "Ti", "Ti", "Ti", "N", "N", "N", "N", "N", "N", "N", "N", "Pt", "Pt", "Pt", "Pt", "Pt", "Pt", "Pt", "Pt", "Pt", "Pt", "Pt", "Pt", "Pt", "Pt", "Pt", "Pt", "Pt", "Pt", "Pt", "Pt", "Pt", "Pt", "Pt", "Pt", "Pt", "Pt", "Pt", "Pt", "Pt", "Pt", "Pt", "Pt", "Pt", "Pt", "Pt", "Pt"], "positions_angstrom": [[-1.494, 4.481, 5.66], [-1.494, 7.469, 5.66], [1.494, 1.493, 5.66], [1.494, 4.481, 5.66], [1.494, 7.469, 5.66], [1.494, 10.456, 5.66], [4.481, 4.481, 5.66], [4.481, 7.469, 5.66], [-2.988, 5.975, 5.5], [2.987, 2.987, 5.5], [-0.0, 2.987, 5.5], [-0.0, 5.975, 5.5], [-0.0, 8.963, 5.5], [5.975, 5.975, 5.5], [2.987, 5.975, 5.5], [2.987, 8.963, 5.5], [-2.988, 2.988, 7.657], [-2.988, 5.975, 7.657], [0.0, 0.0, 7.657], [0.0, 2.988, 7.657], [-0.0, 5.975, 7.657], [0.0, 8.963, 7.657], [2.988, 2.988, 7.657], [2.988, 5.975, 7.657], [-1.494, 4.481, 7.657], [-1.494, 7.469, 7.657], [1.494, 1.494, 7.657], [1.494, 4.481, 7.657], [1.494, 7.469, 7.657], [-4.482, 4.481, 7.657], [4.481, 4.481, 7.657], [-1.494, 1.494, 7.657], [-1.498, 4.478, 9.743], [-1.51, 7.485, 9.761], [1.509, 1.51, 9.762], [1.509, 4.466, 9.761], [1.498, 7.474, 9.742], [-4.478, 4.478, 9.744], [4.465, 4.466, 9.761], [-1.498, 1.498, 9.744], [-2.985, 5.97, 9.833], [2.99, 2.987, 9.799], [-0.002, 2.987, 9.833], [0.002, 5.975, 9.814], [0.006, 8.962, 9.834], [0.002, -0.0, 9.815], [2.99, 5.979, 9.834], [-2.985, 2.987, 9.835], [2.985, 8.963, 11.986], [-2.985, 6.015, 12.061], [5.977, 5.975, 11.921], [0.038, 2.988, 12.06], [0.002, 5.976, 11.919], [-0.041, 8.963, 12.057], [2.987, 2.986, 12.283], [2.989, 5.936, 12.058], [-1.489, 4.485, 11.936], [-1.497, 7.474, 11.787], [1.497, 1.497, 11.788], [1.498, 4.478, 11.787], [1.494, 7.468, 11.932], [1.493, 10.46, 11.933], [4.478, 4.478, 11.786], [4.485, 7.468, 11.936], [4.956, 10.937, 14.114], [7.003, 8.964, 14.404], [2.982, 12.982, 14.406], [2.98, 8.961, 14.463], [4.952, 6.989, 14.114], [1.005, 10.936, 14.119], [6.982, 12.966, 14.115], [8.957, 10.916, 14.406], [4.934, 14.938, 14.405], [5.014, 12.906, 16.257], [6.923, 10.996, 16.257], [8.955, 8.963, 16.387], [2.982, 10.971, 16.307], [4.988, 8.964, 16.307], [6.924, 6.933, 16.259], [0.973, 8.964, 16.309], [2.981, 6.957, 16.308], [5.015, 5.022, 16.256], [4.976, 10.956, 18.244], [6.967, 8.964, 18.244], [2.984, 12.948, 18.244], [2.984, 8.964, 18.244], [4.976, 6.972, 18.244], [0.992, 10.956, 18.244], [6.967, 12.948, 18.244], [8.959, 10.956, 18.244], [4.976, 14.939, 18.244], [4.976, 12.948, 20.207], [6.967, 10.956, 20.207], [8.959, 8.964, 20.207], [2.984, 10.956, 20.207], [4.976, 8.964, 20.207], [6.967, 6.972, 20.207], [0.992, 8.964, 20.207], [2.984, 6.972, 20.207], [4.976, 4.981, 20.207]]}, "structure_relaxed_by_DFT": {"cell_angstrom": [[5.975, 5.975, 0.0], [-5.975, 5.975, 0.0], [0.0, 0.0, 25.707]], "elements": ["Ti", "Ti", "Ti", "Ti", "Ti", "Ti", "Ti", "Ti", "N", "N", "N", "N", "N", "N", "N", "N", "Ti", "Ti", "Ti", "Ti", "Ti", "Ti", "Ti", "Ti", "N", "N", "N", "N", "N", "N", "N", "N", "Ti", "Ti", "Ti", "Ti", "Ti", "Ti", "Ti", "Ti", "N", "N", "N", "N", "N", "N", "N", "N", "Ti", "Ti", "Ti", "Ti", "Ti", "Ti", "Ti", "Ti", "N", "N", "N", "N", "N", "N", "N", "N", "Pt", "Pt", "Pt", "Pt", "Pt", "Pt", "Pt", "Pt", "Pt", "Pt", "Pt", "Pt", "Pt", "Pt", "Pt", "Pt", "Pt", "Pt", "Pt", "Pt", "Pt", "Pt", "Pt", "Pt", "Pt", "Pt", "Pt", "Pt", "Pt", "Pt", "Pt", "Pt", "Pt", "Pt", "Pt", "Pt"], "positions_angstrom": [[-1.494, 4.481, 5.66], [-1.494, 7.469, 5.66], [1.494, 1.493, 5.66], [1.494, 4.481, 5.66], [1.494, 7.469, 5.66], [1.494, 10.456, 5.66], [4.481, 4.481, 5.66], [4.481, 7.469, 5.66], [-2.988, 5.975, 5.5], [2.987, 2.987, 5.5], [-0.0, 2.987, 5.5], [-0.0, 5.975, 5.5], [-0.0, 8.963, 5.5], [5.975, 5.975, 5.5], [2.987, 5.975, 5.5], [2.987, 8.963, 5.5], [-2.988, 2.988, 7.657], [-2.988, 5.975, 7.657], [0.0, 0.0, 7.657], [0.0, 2.988, 7.657], [0.0, 5.975, 7.657], [0.0, 8.963, 7.657], [2.988, 2.988, 7.657], [2.988, 5.975, 7.657], [-1.494, 4.481, 7.657], [-1.494, 7.469, 7.657], [1.494, 1.494, 7.657], [1.494, 4.481, 7.657], [1.494, 7.469, 7.657], [-4.482, 4.481, 7.657], [4.481, 4.481, 7.657], [-1.494, 1.494, 7.657], [-1.496, 4.48, 9.746], [-1.514, 7.489, 9.764], [1.513, 1.513, 9.764], [1.513, 4.462, 9.764], [1.495, 7.471, 9.746], [-4.48, 4.48, 9.746], [4.461, 4.462, 9.764], [-1.496, 1.495, 9.746], [-2.988, 5.97, 9.81], [2.987, 2.988, 9.797], [-0.006, 2.988, 9.81], [-0.0, 5.975, 9.807], [0.005, 8.963, 9.81], [-0.0, -0.0, 9.807], [2.987, 5.98, 9.81], [-2.988, 2.988, 9.836], [2.987, 8.963, 12.029], [-2.988, 6.014, 12.082], [5.975, 5.974, 11.923], [0.038, 2.987, 12.082], [-0.001, 5.975, 11.923], [-0.039, 8.962, 12.083], [2.987, 2.987, 12.273], [2.987, 5.937, 12.082], [-1.49, 4.485, 11.894], [-1.494, 7.468, 11.741], [1.492, 1.493, 11.741], [1.492, 4.482, 11.741], [1.489, 7.465, 11.893], [1.489, 10.461, 11.893], [4.481, 4.482, 11.741], [4.485, 7.465, 11.894], [4.944, 10.925, 14.094], [7.032, 8.962, 14.365], [2.983, 13.012, 14.365], [2.981, 8.962, 14.476], [4.944, 7.0, 14.094], [1.019, 10.925, 14.098], [6.994, 12.975, 14.097], [8.958, 10.888, 14.365], [4.909, 14.937, 14.365], [5.019, 12.9, 16.219], [6.921, 10.998, 16.22], [8.958, 8.962, 16.351], [2.983, 10.989, 16.27], [5.01, 8.962, 16.269], [6.921, 6.925, 16.219], [0.955, 8.962, 16.271], [2.983, 6.935, 16.27], [5.019, 5.024, 16.219], [4.974, 10.954, 18.173], [6.966, 8.962, 18.173], [2.983, 12.945, 18.173], [2.983, 8.962, 18.173], [4.974, 6.97, 18.173], [0.991, 10.954, 18.173], [6.966, 12.945, 18.173], [8.958, 10.954, 18.173], [4.974, 14.937, 18.173], [4.974, 12.945, 20.136], [6.966, 10.954, 20.136], [8.958, 8.962, 20.136], [2.983, 10.954, 20.136], [4.974, 8.962, 20.136], [6.966, 6.97, 20.136], [0.991, 8.962, 20.136], [2.983, 6.97, 20.136], [4.974, 4.978, 20.136]]}, "notes_on_the_results": {"warnings": ["The ceramic's top, from which the height is taken, is at its highest Ti, and 0.36 Å above the bare face's. Of the atoms in its outer 1 Å, 8 of 8 Ti have risen by 0.17 to 0.52 Å and 4 of 8 N have sunk by 0.17 Å. The rest have kept their heights within 0.1 Å.", "By PET-MAD's energies of known phases, these two would react, by 0.05 eV an atom. This is their contact before any new phase has grown."]}, "run_times": ["search of a film's placings with PET-MAD (100 atoms): 49 s on 16 vCPUs (Intel Xeon).", "r²SCAN+rVV10 relaxation of a slab, 5 runs (36 to 100 atoms): 41 to 633 s each on 16 vCPUs (AMD EPYC, Intel Xeon)."]}